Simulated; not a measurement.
{"formula": "TbH3", "space_group": "P-3c1", "property": "surface energy and work function", "of": {"face": "(0 0 0 1)", "termination": "3 H, with H at 0.63 Å beneath it as cut"}, "method": {"name": "r²SCAN on a slab", "program": "our DFT code", "known_error": "In our r²SCAN tests, work functions were 0.2 eV too low on average and up to 0.7 (37 faces of 16 crystals), and five elements' mean surface energies within 21% of measurement; compounds' are untested."}, "notes": ["The surface stress is rough: in our test on one face of a metal, it went from 0.8 to 1.9 N/m with the mesh and the thickness.", "The cut breaks 17.1 Tb–H (2.27 Å) bonds per nm², for the two new faces together.", "The slab is bare and stoichiometric. A learned potential (PET-OMat) chose its cut and starting positions, from which r²SCAN relaxed it. A reconstruction may have been missed, and no other thickness was tried.", "The remaining notes are on the crystal's structure and ground state.", "Tb is calculated as trivalent, with its 4f electrons held in the core, so their moment and levels are left out. Its PAW file is pslibrary's, regenerated with an added f projector that was set by agreement with VASP."], "caution": "Some of these results are doubtful; see the notes after them.", "values": {"surface_energy_J_per_m2": 0.61, "work_function_eV": null, "tensile_surface_stress_averaged_over_directions_N_per_m": 1.2, "outer_atoms_move_out_from_slab_middle_A": {"H": 0.0}}, "structure": {"cell": {"a": 6.362, "c": 6.635}, "sites": [["Tb", "6f", 0.3372, 0, 0.25], ["H", "2a", 0, 0, 0.25], ["H", "4d", "1/3", "2/3", 0.1869], ["H", "12g", 0.0309, 0.352, 0.9087]], "relaxed_in": "r²SCAN", "starting_structure": "a calculated one from the Materials Project", "slab": {"atoms": 48, "thickness_A": 13.3, "surface_cell": {"a": 6.36, "b": 6.36, "gamma": 120.0}}}, "ground_state": {"method": "r²SCAN", "program": "our DFT code", "energy_above_hull_meV_per_atom": 0, "magnetic_order_without_4f_moments": "none"}, "notes_on_the_results": {"notes": ["The crystal has next to no gap, but the slab has one of 1.08 eV, and its Fermi level is taken at the middle of that. So its levels are unreliable, and aren't given as values.", "The remaining notes are on the crystal's structure and ground state.", "The ground state's bands, in r²SCAN, touch or overlap only slightly, and that functional can close a real gap."]}, "run_times": {"this_property": ["The learned potential PET-OMat, first guess at the structure, which DFT may not use (24 atoms): 9 s on 4 vCPUs (Intel Xeon).", "The learned potential PET-OMat, screening and relaxations of candidate slabs, 4 runs: from 2.7 min (at most 112 atoms, 1 face) to 7.4 min (at most 112 atoms, 10 faces) on 16 vCPUs (AMD EPYC), summing to 18 min.", "Our DFT code, r²SCAN relaxation in a fixed cell, 3 runs (cell with vacuum): from 14 s (48 atoms, 36 k-points, 5 steps) to 50 s (72 atoms, 24 k-points, 4 steps) on 16 vCPUs (AMD EPYC), summing to 89 s.", "Our DFT code, r²SCAN single point, 6 runs: from 13 s (48 atoms, 81 k-points, cell with vacuum) to 83 s (72 atoms, 54 k-points, cell with vacuum) on 16 vCPUs, summing to 3.4 min.", "Our DFT code, r²SCAN single point with band energies, 3 runs (cell with vacuum): from 20 s (48 atoms, 81 k-points, bands at 8 k-points) to 54 s (72 atoms, 54 k-points, bands at 17 k-points) on 16 vCPUs, summing to 1.8 min.", "Together these used 6.5 vCPU-hours.", "These runs were for 3 cuts of its faces together."]}}